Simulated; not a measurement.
{"formula": "C4H8O2", "space_group": "P-1", "property": "relaxed structure and formation energy", "method": {"name": "r²SCAN+rVV10", "program": "dft", "known_error": "On molecular and organic crystals with hydrogen in our tests, none with a Hubbard U, it put 14 formation energies 0.1 eV per atom below their measured enthalpies, and made volumes 5% too small, on average. Its competing phases and elements may have used any of our builds. Put on one zero, their energies agreed within 0.13 meV per atom in nine of ten, but about one magnetic run in fifty ended in another state."}, "notes": ["The hull is built from a list of measured and predicted phases of these elements, in the same method. Most of those were relaxed by a learned potential and then loosely by DFT, which in a few left the potential's cell as it was.", "The formation energy leaves out zero-point energy, which matters with so much hydrogen.", "The cohesive energy is relative to free atoms, and not to free molecules.", "An organic compound can lie far above the hull and still keep, since its bonds change only over high barriers.", "The groups are judged by their atoms' distances, and leave out bonds to metals.", "A label such as C1 counts that element's sites, in the structure's order.", "The formation energy is relative to graphite, H₂ molecules and O₂ molecules.", "In a crystal of molecules, the gap in r²SCAN+rVV10 was typically 35 to 45% narrower than by G₀W₀ in our tests."], "values": {"formation_energy_eV_per_atom": -0.418, "energy_above_hull_meV_per_atom": 131, "cohesive_energy_eV_per_atom": 4.36, "band_gap_eV": 5.64, "gap_is_direct": false, "least_direct_gap_eV": 5.66, "density_g_per_cm3": 1.27, "volume_Å3_per_atom": 8.25, "magnetic_order": "none", "covalent_groups_of_non_metals_per_formula_unit": {"C4H8O2": 1}, "dimensions_of_bonding": 0, "is_polar": false, "nearest_neighbours_Å": {"C–H": 1.09, "C–O": 1.21}, "neighbours": {"C1 and C6": "2 H at 1.09 to 1.10 Å (106° apart) and 2 C at 1.50 to 1.52 Å (C–C–C 113°)", "C2 and C8": "3 H at 1.09 Å and 1 O at 1.44 Å", "C3 and C7": "3 H at 1.09 Å and 1 C at 1.52 Å", "C4 and C5": "2 O at 1.21 to 1.35 Å (123° apart) and 1 C at 1.50 Å", "H1, H2, H3, H4, H5, H6, H7, H8, H9, H10, H11, H12, H13, H14, H15 and H16": "1 C at 1.09 to 1.10 Å", "O1 and O2": "2 C at 1.34 to 1.44 Å (115 to 116° apart)", "O3 and O4": "1 C at 1.21 Å"}, "lowest_mixture_of_other_formulas": [{"formula": "H2O", "space_group": "R-3", "share_of_atoms": 0.429, "formation_energy_eV_per_atom": -1.067, "structure_is_from": "the Materials Project"}, {"formula": "CH4", "space_group": "I-43m", "share_of_atoms": 0.357, "formation_energy_eV_per_atom": -0.258, "structure_is_from": "the Materials Project"}, {"formula": "C", "share_of_atoms": 0.214}], "energy_above_that_mixture_meV_per_atom": 131}, "measured": ["Measured at 150 K: a = 5.952 Å, b = 6.786 Å, c = 12.721 Å, α = 87.99°, β = 89.59° and γ = 84.40° (McFarlane et al., Physical Chemistry Chemical Physics, 2016; COD 7225252). The relaxed volume is 9.6% smaller. In the measured cell, the relaxed fractional coordinates put every atom but H within 0.16 Å of its measured place, and every H within 0.37 Å. A measured place of H is often rough, above all where it was found with X-rays, which hardly see H and put it too near the atom that it is bonded to.", "Measured: volume 9.13 Å³/atom (150 K, diffraction)."], "structure": {"cell": {"a": 5.742, "b": 6.46, "c": 12.545, "alpha": 87.92, "beta": 89.24, "gamma": 83.66}, "sites": [["C", "2i", 0.0597, 0.217, 0.2345], ["C", "2i", 0.0758, 0.27, 0.61], ["C", "2i", 0.0899, 0.2118, 0.1144], ["C", "2i", 0.1927, 0.762, 0.7311], ["C", "2i", 0.3541, 0.2491, 0.7489], ["C", "2i", 0.3849, 0.2381, 0.8675], ["C", "2i", 0.3842, 0.6925, 0.0978], ["C", "2i", 0.4537, 0.7437, 0.5843], ["H", "2i", 0.0142, 0.3578, 0.076], ["H", "2i", 0.0035, 0.0863, 0.0818], ["H", "2i", 0.1139, 0.7197, 0.3937], ["H", "2i", 0.1409, 0.4064, 0.5715], ["H", "2i", 0.142, 0.3459, 0.2668], ["H", "2i", 0.1467, 0.0751, 0.2733], ["H", "2i", 0.1548, 0.129, 0.5729], ["H", "2i", 0.2757, 0.1883, 0.094], ["H", "2i", 0.2346, 0.3286, 0.9038], ["H", "2i", 0.2365, 0.778, 0.1382], ["H", "2i", 0.363, 0.7174, 0.0118], ["H", "2i", 0.372, 0.0748, 0.8918], ["H", "2i", 0.3805, 0.5272, 0.1173], ["H", "2i", 0.4411, 0.7449, 0.498], ["H", "2i", 0.4481, 0.4, 0.3855], ["H", "2i", 0.4638, 0.1224, 0.3903], ["O", "2i", 0.1269, 0.2627, 0.7225], ["O", "2i", 0.2156, 0.7563, 0.6243], ["O", "2i", 0.3597, 0.7525, 0.7899], ["O", "2i", 0.5111, 0.2428, 0.6829]], "relaxed_in": "r²SCAN+rVV10", "before_relaxation": {"source": "a measured one from the Crystallography Open Database", "space_group": "P-1", "cell": {"a": 5.952, "b": 6.786, "c": 12.721, "alpha": 87.99, "beta": 89.59, "gamma": 84.4}, "sites": [["C", "2i", 0.0558, 0.23, 0.2343], ["C", "2i", 0.0639, 0.2633, 0.6129], ["C", "2i", 0.087, 0.2265, 0.116], ["C", "2i", 0.1863, 0.7575, 0.733], ["C", "2i", 0.3436, 0.2451, 0.745], ["C", "2i", 0.3838, 0.2338, 0.8612], ["C", "2i", 0.3933, 0.705, 0.1068], ["C", "2i", 0.4382, 0.7445, 0.5886], ["H", "2i", 0.008, 0.358, 0.082], ["H", "2i", 0.01, 0.115, 0.091], ["H", "2i", 0.106, 0.744, 0.39], ["H", "2i", 0.114, 0.377, 0.576], ["H", "2i", 0.121, 0.352, 0.264], ["H", "2i", 0.126, 0.109, 0.266], ["H", "2i", 0.128, 0.147, 0.578], ["H", "2i", 0.25, 0.217, 0.098], ["H", "2i", 0.263, 0.312, 0.892], ["H", "2i", 0.272, 0.789, 0.135], ["H", "2i", 0.377, 0.723, 0.031], ["H", "2i", 0.384, 0.095, 0.88], ["H", "2i", 0.384, 0.575, 0.13], ["H", "2i", 0.434, 0.75, 0.51], ["H", "2i", 0.474, 0.374, 0.38], ["H", "2i", 0.5, 0.137, 0.384], ["O", "2i", 0.1244, 0.2525, 0.7227], ["O", "2i", 0.2082, 0.7543, 0.6276], ["O", "2i", 0.3464, 0.7509, 0.7907], ["O", "2i", 0.4875, 0.2465, 0.6783]]}}, "notes_on_the_results": {"notes": ["DFT reaches this structure both by itself and after a learned potential has taken the relaxation's first steps. No distortion of lower symmetry was looked for, except any that an order of spins or orbitals brings, so the crystal may be unstable against one.", "Its volume ends 10% smaller than in the measured structure from which it began. The calculation leaves out thermal and zero-point expansion.", "The strongest bonds, judged by their lengths, form separate C₄H₈O₂ groups, and the shortest contact between those is H–O at 2.28 Å. Between atoms other than H it is C–O at 3.21 Å.", "Learned potentials relaxed some other structures of this formula and put them higher, and DFT didn't calculate them, so one may still be lower. The nearest are in space groups I4_1/a, P1 and P2_1/c, and are estimated to lie about 40, 95 and 225 meV per atom higher.", "The relaxed crystal is itself among the listed phases, and the Materials Project or the COD lists a sample in its space group.", "No moments survive from a start with parallel spins.", "The band gap is indirect, from the zone-boundary point k = (0, 0.5, 0) to a point near k = (0.26, −0.3, 0.37). The least direct gap lies at the zone-boundary point k = (0, 0.5, 0). Here k is in the reciprocal axes of the conventional cell."]}, "run_times": {"relaxation_and_ground_state": ["The learned potential PET-MAD, first guess at the structure, which DFT may not use (56 atoms): 30 s on 4 vCPUs (Intel Xeon).", "r²SCAN+rVV10 single point, 2 runs (56 atoms, 24 k-points, spin-polarised): 15 to 27 s each on 16 vCPUs (Intel Xeon).", "r²SCAN+rVV10 relaxation, 4 runs (56 atoms): from 13 s (24 k-points, 2 steps) to 40 s (24 k-points, 15 steps) on 16 vCPUs (Intel Xeon), summing to 1.7 min.", "r²SCAN+rVV10 single point with band energies, 3 runs (56 atoms, 24 k-points): from 9 s (bands at 15 k-points) to 25 s (bands at 38 k-points) on 16 vCPUs (Intel Xeon), summing to 54 s.", "Together these used 55 vCPU-minutes."]}}